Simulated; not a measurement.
{"subject": "A step of wet etching: the Ge–Si bond of GeH(SiH₃)₂–SiH₃, attacked in water by HF, with 3 further water molecules", "context": "The cluster is a free molecule that stands for one site of SiGe, with no lattice to hold it. The etchant is met in dilute HF. Clusters and etchants are crossed systematically, so this needn't be a workable etch, and one step's rate isn't a film's etch rate.", "cluster_smiles": "[SiH3][GeH:1]([SiH3])[SiH3:2]", "etchant_smiles": "[FH:3]", "numbered_atoms": "1 is the centre, 2 leaves it, and 3 or an atom like it attacks. Protons on N, O, S and halogens are free to move, so the names are of the starting forms.", "total_charge": 0, "method": {"search": "A learned potential (OrbMol-v2), with a correction for the solvent that we fitted to DFT, searched at random for the complexes, intermediates and saddles, with protons passing directly or by way of the other molecules. It kept only paths on which the named etchant breaks the named bond, though a water may bind the centre too, and which leave the cluster's other bonds whole. So an attack by another of the molecules, on another bond or on a capping group may be faster. Most of that search ran on a quicker network that we taught to copy the potential, which then refined the lowest. All structures are closed shells, so no path by way of radicals, or of the solid's own electrons and holes, was searched.", "structures_and_vibrations": "B3LYP-D4 in PySCF, in a C-PCM continuum of water with SMD's radii (but at least 2 Å for metals), then converged the lowest candidates, followed each saddle downhill to both its ends by relaxations in short steps, and gave the vibrations, by differences of its forces. Its basis is def2-SVP on H to F, and def2-TZVP on heavier atoms without the main groups' f functions, with diffuse functions on N, chalcogens and halogens. Every structure, vibration and energy here is from DFT or beyond. ", "energies": "Final energies are single points by PySCF, in the def2-TZVPD basis with density fitting, in SMD's continuum of water at 25 °C, with SMD18's radii for Br and I and at least 2 Å for each metal. Elements past Kr have def2's scalar-relativistic core potentials, and there is no other relativity, no spin–orbit coupling and no counterpoise correction. The second continuum is C-PCM, with 1.2 times the van der Waals radii (1.32 Å for H, and at least 2.4 Å for metals) and no surface tensions. The values in a vacuum are on the same structures. There most ions with two or more negative charges don't bind their last electrons, which only the basis holds in. CCSD(T) is a composite estimate of its basis limit in a vacuum, with ωB97M-V's solvation energy added: Hartree–Fock in quadruple zeta, MP2's correlation extrapolated from triple and quadruple zeta (both by PySCF), and Psi4's DLPNO-CCSD(T) less its local MP2 in triple zeta, with its normal cut-offs, but for a tight one on pairs and looser ones on triples. The bases are jun-cc-pV(n+d)Z for H, B to F and Al to Cl, cc-pwCVnZ for the d block, and aug-cc-pwCVnZ less its highest diffuse shell for the heavier p block, with core potentials from Cu on. The d block's outer cores and the heavier p block's d shells are correlated, and other cores are frozen. On 14 small reactions of ours, the local approximation was 0.014 eV (0.6% of their mean size) from canonical CCSD(T) on average, and at most 0.04 eV (3%), and bound every complex a little too weakly.", "charges_and_bond_orders": "Charges, Wiberg's bond orders (both in intrinsic atomic orbitals) and frontier levels are ωB97M-V's in SMD. Atoms are numbered by their lines in that point's own structure, and angles are in degrees.", "free_energies": "A free energy adds to each method's energy the zero-point and thermal terms of a rigid rotor and harmonic oscillator, with Grimme's free-rotor entropy for soft modes, at 1 mol/L. Each state is the lowest arrangement that was found for it, with no symmetry number or entropy of conformers, so values are for one bond. Changes of conformer and of hydrogen bonds, the moves of protons away from an intermediate's centre or within the reactants' and products' complexes, and a metal's uptake of water are all taken to be fast.", "barriers_and_rates": "The barrier is the largest rise in free energy along the path, from the separate reactants, their complex, or any intermediate that is reached before that rise's top. B3LYP-D4, with estimated thermal terms, judges which minima off the path are so reached. But where such a minimum seemed deep enough to raise the barrier, and its way in lay within about 30 kJ/mol of that top, ωB97M-V at 25 °C settles it for all methods. Every method's barrier is along the path that is lowest by ωB97M-V, which needn't be its own lowest. Rates are Eyring's, with no tunnelling or recrossing. The continuum is that of pure water at 25 °C at every temperature, which is a rough stand-in for a hot or concentrated bath, and its own entropy is counted in the energy. Bringing molecules together costs a gas's entropy here, so a barrier from the separate reactants probably grows too fast with temperature, by roughly 15 kJ/mol in 100 K, and these rates give no reliable activation energy."}, "known_errors": "These calculations missed their check against measurements, in every method. On 31 measured rates of molecules in water, ωB97M-V's barriers are 13 kJ/mol (17%) off on average, which is over a hundredfold in rate. It orders 49 of 53 clearly different pairs of molecules' rates rightly, but its differences are about as far off as the measured ones are large. Against 19 etch rates of Si, Ge and their compounds, each taken as one site's barrier, it's 27 kJ/mol (30%) off, and orders only 16 of 21 clear pairs rightly, so it doesn't predict selectivities. Its 22 activation energies are 30 kJ/mol (51%) too low on average. No molecule tested an oxidation, fluoride's attack on Si, or any bond of Si or Ge but Si–O, and nothing tested HfO₂, ZrO₂, a low-k film or any III–V compound but AlN. For bonds of Ge, ωB97M-V rightly makes SiGe slower than Si in TMAH, but with a barrier 40 kJ/mol (46%) too high. That of Ge in H₂O₂ is 57 (83%) too high, which wrongly makes it slower than Si there, though it really etches far faster. In our own tests, three new searches in place of the one, with an earlier and less thorough way of following them up, moved 102 barriers by 4 kJ/mol (6%) on average, 13 of them by over 10, and by at most 26. Converging and vibrating the structures again in a triple-zeta basis on every atom moved 21 smaller cases' barriers by 1.2 kJ/mol (1.4%) on average, and by at most 4. The forces leave out the grid's response. Adding it, on a finer grid, moved 34 structures' free energies by 0.3 kJ/mol on average (0.4% of a typical barrier), and by at most 3.", "separate_reactants": {"about": "The zero of every level is the cluster alone at 1 mol/L, and the etchant together with its waters at 1 mol/L, each in the continuum.", "cluster": {"centre": "Ge2", "centre's_charge": -0.13, "centre's_neighbours": [{"atoms": "Ge2–Si4", "group": "SiH₃, which leaves", "length_ang": 2.391, "bond_order": 0.99, "charge": 0.45}, {"atoms": "Ge2–Si1", "group": "SiH₃", "length_ang": 2.391, "bond_order": 0.99, "charge": 0.45, "angle_from_the_leaving_atom": 110}, {"atoms": "Ge2–Si3", "group": "SiH₃", "length_ang": 2.391, "bond_order": 0.99, "charge": 0.45, "angle_from_the_leaving_atom": 110}, {"atoms": "Ge2–H8", "group": "H", "length_ang": 1.547, "bond_order": 0.97, "charge": -0.05, "angle_from_the_leaving_atom": 108}], "highest_filled_eV": -9.609, "lowest_empty_eV": 1.008}, "etchant_with_its_waters": {"molecules": "HF + 3 H₂O", "highest_filled_eV": -11.694}}, "mechanism": "direct: no adduct of the new group was found to lie on the path", "lowest_path_found": [{"point": "the reactants' complex", "molecules": "GeSi₃H₁₀ + HF + 3 H₂O", "free_energy_at_25_C_kJ_per_mol": {"ωB97M-V": 32.5, "PBE0-D3(BJ)": 32.4, "r²SCAN-D4": 32.5, "LC-ωPBE-D3(BJ)": 32.0, "ωB97M-V in C-PCM": 38.0}, "energy_without_thermal_terms_by_ωB97M-V_kJ_per_mol": -18.8, "centre": "Ge2", "centre's_charge": -0.13, "centre's_neighbours": [{"atoms": "Ge2–Si4", "group": "SiH₃, which leaves", "length_ang": 2.392, "bond_order": 0.99, "charge": 0.45}, {"atoms": "Ge2–Si1", "group": "SiH₃", "length_ang": 2.392, "bond_order": 0.99, "charge": 0.45, "angle_from_the_leaving_atom": 115}, {"atoms": "Ge2–Si3", "group": "SiH₃", "length_ang": 2.392, "bond_order": 1.0, "charge": 0.45, "angle_from_the_leaving_atom": 110}, {"atoms": "Ge2–H12", "group": "H", "length_ang": 1.549, "bond_order": 0.96, "charge": -0.06, "angle_from_the_leaving_atom": 107}]}, {"point": "saddle 1", "what": "Between the two ends of its descents, Ge2–F5 forms, Ge2–Si4 breaks, H19 moves from F5 to O7, H21 moves from O6 to O8, H22 moves from O7 to O6 and H24 moves from O8 to Si4.", "unstable_mode_per_cm": "706i", "that_mode_mostly_changes": ["Si4–H24", "O8–H24"], "free_energy_at_25_C_kJ_per_mol": {"ωB97M-V": 187.2, "PBE0-D3(BJ)": 185.9, "r²SCAN-D4": 179.4, "LC-ωPBE-D3(BJ)": 195.2, "ωB97M-V in C-PCM": 198.6}, "energy_without_thermal_terms_by_ωB97M-V_kJ_per_mol": 143.0, "centre": "Ge2", "centre's_charge": 0.43, "centre's_neighbours": [{"atoms": "Ge2–Si4", "group": "SiH₃, which leaves", "length_ang": 3.259, "bond_order": 0.18, "charge": -0.06}, {"atoms": "Ge2–Si1", "group": "SiH₃", "length_ang": 2.395, "bond_order": 0.97, "charge": 0.43, "angle_from_the_leaving_atom": 79}, {"atoms": "Ge2–Si3", "group": "SiH₃", "length_ang": 2.399, "bond_order": 0.97, "charge": 0.45, "angle_from_the_leaving_atom": 80}, {"atoms": "Ge2–F5", "group": "F", "length_ang": 1.9, "bond_order": 0.47, "charge": -0.61, "hydrogen_bonds_accepted": 1, "angle_from_the_leaving_atom": 177}, {"atoms": "Ge2–H12", "group": "H", "length_ang": 1.534, "bond_order": 0.94, "charge": -0.07, "angle_from_the_leaving_atom": 87}], "other_changing_bonds": [{"atoms": "Si4–H24", "length_ang": 1.98, "bond_order": 0.38}, {"atoms": "O6–H21", "length_ang": 1.508, "bond_order": 0.2}, {"atoms": "O8–H21", "length_ang": 1.041, "bond_order": 0.63}, {"atoms": "O8–H24", "length_ang": 1.145, "bond_order": 0.49}]}, {"point": "the products' complex", "molecules": "GeSi₂H₇F + SiH₄ + 3 H₂O", "free_energy_at_25_C_kJ_per_mol": {"ωB97M-V": 22.7, "PBE0-D3(BJ)": 49.9, "r²SCAN-D4": 39.9, "LC-ωPBE-D3(BJ)": 34.3, "ωB97M-V in C-PCM": 28.7}, "energy_without_thermal_terms_by_ωB97M-V_kJ_per_mol": -17.4, "centre": "Ge2", "centre's_charge": 0.52, "centre's_neighbours": [{"atoms": "Ge2–Si4", "group": "SiH₄, which leaves", "length_ang": 4.147, "bond_order": 0, "charge": 0.58}, {"atoms": "Ge2–Si1", "group": "SiH₃", "length_ang": 2.394, "bond_order": 0.97, "charge": 0.43}, {"atoms": "Ge2–Si3", "group": "SiH₃", "length_ang": 2.394, "bond_order": 0.97, "charge": 0.43}, {"atoms": "Ge2–F5", "group": "F", "length_ang": 1.865, "bond_order": 0.51, "charge": -0.64, "hydrogen_bonds_accepted": 0}, {"atoms": "Ge2–H12", "group": "H", "length_ang": 1.542, "bond_order": 0.94, "charge": -0.08}], "imaginary_modes_counted_as_real_per_cm": ["26i"]}], "barrier": {"at_25_C_kJ_per_mol": {"ωB97M-V": 187.2, "PBE0-D3(BJ)": 185.9, "r²SCAN-D4": 179.4, "LC-ωPBE-D3(BJ)": 195.2, "ωB97M-V in C-PCM": 198.6}, "range_over_the_methods_kJ_per_mol": 19.2, "that_range_as_percent_of_ωB97M-V's_barrier": 10, "by_ωB97M-V_it_runs": "from the separate reactants to saddle 1", "its_parts_by_ωB97M-V_kJ_per_mol": {"energy_in_a_vacuum": 168.5, "the_continuum": -25.5, "zero_point_energy": -6.1, "thermal_enthalpy": 1.0, "minus_T_times_entropy": 49.2}, "the_same_rise_by_the_structures'_B3LYP-D4_kJ_per_mol": 191.9}, "rates": [{"celsius": 25, "barrier_by_ωB97M-V_kJ_per_mol": 187.2, "log10_of_the_rate_per_second_with_1_mol_per_L_of_etchant": {"ωB97M-V": -20.0, "PBE0-D3(BJ)": -19.8, "r²SCAN-D4": -18.6, "LC-ωPBE-D3(BJ)": -21.4, "ωB97M-V in C-PCM": -22.0}, "log10_of_the_dilute_rate_constant_from_the_separate_reactants_by_ωB97M-V_L_per_mol_s": -20.0}, {"celsius": 80, "barrier_by_ωB97M-V_kJ_per_mol": 196.4, "log10_of_the_rate_per_second_with_1_mol_per_L_of_etchant": {"ωB97M-V": -16.2, "PBE0-D3(BJ)": -16.0, "r²SCAN-D4": -15.0, "LC-ωPBE-D3(BJ)": -17.4, "ωB97M-V in C-PCM": -17.9}}], "net_reaction": {"about": "That bond's reaction with the neutral reagent, between separate molecules in the continuum with no explicit water, each at 1 mol/L but for water, which is pure. Against eight measured equilibria, ωB97M-V's net reactions are 28 kJ/mol (109%) too favourable for the four in which HF replaces a borate's OH, and 6 (47%) off on average for the rest. Against the NBS tables (Wagman et al., J. Phys. Chem. Ref. Data 11, Suppl. 2, 1982), ωB97M-V in SMD hydrates a lone HF 14 kJ/mol (43%) too weakly, and a water 4 kJ/mol (16%) too strongly, which by itself makes the side with HF too high.", "smiles": "F + [SiH3][GeH]([SiH3])[SiH3] >> [F][GeH]([SiH3])[SiH3] + [SiH4]", "free_energy_at_25_C_kJ_per_mol": {"ωB97M-V": -25.9, "PBE0-D3(BJ)": -7.2, "r²SCAN-D4": -21.2, "LC-ωPBE-D3(BJ)": -14.5, "CCSD(T)": -12.6, "ωB97M-V in C-PCM": -24.1}, "energy_without_thermal_terms_by_ωB97M-V_kJ_per_mol": -15.8}, "other_saddles_or_held_points": {"about": "These are the structures' own B3LYP-D4 energies, with no thermal terms, above the reactants' complex. None is on the paths above.", "list": [{"between": ["the products' complex", "an intermediate with the bond broken and nothing in its place"], "is_a_saddle": true, "energy_kJ_per_mol": 137.3, "changing_bonds_ang": ["Ge–F 2.45"]}, {"between": ["the products' complex", "an intermediate with the bond broken and a new group on the centre"], "is_a_saddle": true, "energy_kJ_per_mol": 168.9, "changing_bonds_ang": ["Si–H 2.21", "O–H 1.16", "O–H 1.26", "O–H 1.04"]}, {"between": ["the reactants' complex", "an intermediate with the bond broken and nothing in its place"], "is_a_saddle": true, "energy_kJ_per_mol": 182.5, "changing_bonds_ang": ["Ge–Si 2.66", "Si–H 1.79", "F–H 1.36"]}, {"between": ["the reactants' complex", "a side reaction's product"], "is_a_saddle": true, "energy_kJ_per_mol": 184.4, "changing_bonds_ang": ["Ge–Si 2.68", "Ge–H 1.83", "Si–F 2.89", "F–H 1.41"]}]}, "starts_in_the_search": 8914, "series": ["Ge–SiH₃, with H or SiH₃ on the centre, in which what changes is the number of SiH₃ groups on the centre", "GeH–SiH₃, with SiH₃ or GeH₃ on the centre, in which what changes is the number of GeH₃ groups on the centre", "MH with three M′H₃ groups, one of which leaves, in which what changes is the elements M and M′", "GeH(SiH₃)₂–SiH₃ with each etchant"], "structures_ang": {"the separate cluster": ["Si 1.517 1.681 0.146", "Ge -0.335 0.299 -0.470", "Si 0.434 -1.801 -1.315", "Si -1.781 -0.033 1.405", "H 1.044 3.000 0.644", "H 2.298 1.022 1.225", "H 2.415 1.908 -1.017", "H -1.134 1.016 -1.584", "H 1.203 -2.516 -0.263", "H -0.711 -2.656 -1.726", "H 1.320 -1.600 -2.492", "H -2.950 -0.870 1.029", "H -2.279 1.270 1.921", "H -1.041 -0.719 2.496"], "the reactants' complex": ["Si 1.545 -2.435 0.179", "Ge -0.325 -1.705 1.480", "Si 0.429 -0.288 3.253", "Si -2.047 -0.603 0.239", "F -1.171 1.342 -3.306", "O 0.377 -0.144 -2.203", "O -0.603 3.351 -1.439", "O 1.363 1.655 -0.498", "H 1.105 -3.120 -1.064", "H 2.423 -1.294 -0.180", "H 2.343 -3.398 0.984", "H -0.956 -2.966 2.119", "H 1.447 -0.972 4.093", "H 1.048 0.936 2.674", "H -0.701 0.130 4.124", "H -3.274 -0.546 1.078", "H -1.654 0.786 -0.100", "H -2.371 -1.339 -1.010", "H -0.514 0.684 -2.874", "H 1.077 -0.470 -2.789", "H 0.828 0.445 -1.532", "H -0.925 2.734 -2.128", "H -1.349 3.444 -0.826", "H 0.676 2.332 -0.714", "H 1.227 1.441 0.438"], "saddle 1": ["Si -0.340 -1.988 -0.192", "Ge 0.979 -0.015 -0.515", "Si 1.700 0.603 -2.718", "Si -1.863 0.902 -1.819", "F 2.633 -0.636 0.183", "O -0.531 0.048 2.989", "O 2.079 -0.694 2.844", "O -1.750 1.416 1.225", "H -0.890 -2.419 -1.501", "H 0.534 -3.068 0.338", "H -1.453 -1.755 0.758", "H 0.807 1.151 0.466", "H 3.167 0.837 -2.665", "H 1.419 -0.499 -3.670", "H 1.028 1.843 -3.174", "H -3.293 0.420 -1.880", "H -1.245 0.098 -2.931", "H -1.953 2.269 -2.446", "H 2.403 -0.683 1.916", "H -0.996 -0.791 3.138", "H -1.215 0.822 1.891", "H 0.427 -0.199 2.888", "H 2.644 -0.065 3.317", "H -1.596 1.110 0.132", "H -2.696 1.293 1.426"], "the products' complex": ["Si 0.055 -0.066 2.231", "Ge 0.716 -1.685 0.597", "Si 0.352 -1.387 -1.750", "Si 2.964 1.687 -0.282", "F 2.572 -1.525 0.685", "O -1.870 -1.978 0.420", "O -1.480 2.254 -0.979", "O -3.228 0.345 0.021", "H -0.831 -0.705 3.238", "H -0.671 1.056 1.590", "H 1.258 0.471 2.918", "H 0.584 -3.145 1.075", "H -0.624 -0.300 -1.994", "H 1.635 -1.044 -2.416", "H -0.169 -2.649 -2.335", "H 3.708 0.817 -1.222", "H 3.499 1.536 1.091", "H 3.103 3.103 -0.709", "H -2.392 -1.144 0.285", "H -0.643 2.125 -0.503", "H -2.233 -2.382 1.222", "H -2.622 1.027 -0.358", "H -1.267 2.016 -1.896", "H -3.937 0.247 -0.632", "H 1.524 1.327 -0.299"]}, "run_times": ["search by a learned potential (OrbMol-v2) plus a model of solvation (25 atoms): 695 s on 32 vCPUs (AMD EPYC).", "convergence of saddles, with the descents to their ends, by B3LYP-D4 in C-PCM water, in PySCF, 9 runs (25 atoms): 85 to 1,192 s each on 8 vCPUs (AMD EPYC).", "relaxation of the lowest candidates by B3LYP-D4 in C-PCM water, in PySCF, 2 runs (25 atoms): 373 to 380 s each on 8 vCPUs (AMD EPYC, Intel Xeon).", "vibrations by B3LYP-D4 in C-PCM water, in PySCF, 4 runs (14 to 25 atoms): 105 to 676 s each on 16 vCPUs (AMD EPYC).", "search by a learned potential (OrbMol-v2) plus a model of solvation, 3 runs (11 to 14 atoms): 16 to 238 s each on 16 vCPUs (AMD EPYC).", "relaxation of the lowest candidates by B3LYP-D4 in C-PCM water, in PySCF, 5 runs (2 to 14 atoms): 12 to 117 s each on 4 vCPUs (AMD EPYC).", "vibrations by B3LYP-D4 in C-PCM water, in PySCF, 4 runs (2 to 11 atoms): 7 to 193 s each on 4 vCPUs (AMD EPYC).", "search by a learned potential (OrbMol-v2) plus a model of solvation, 2 runs (2 to 5 atoms): 11 to 16 s each on 4 vCPUs (AMD EPYC).", "def2-TZVPD single points in PySCF, in four functionals in SMD water, and in ωB97M-V also in C-PCM and a vacuum, 8 runs (2 to 25 atoms): 11 to 693 s each on 4 vCPUs (AMD EPYC, Intel Xeon)."]}